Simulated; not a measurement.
{"formula": "CaInSn", "space_group": "P6_3/mmc", "property": "plasma frequency and Fermi velocity", "method": {"name": "r²SCAN", "program": "The DFT code and BoltzTraP2 26.3.1", "known_error": "In our tests on 28 metals, its plasma frequencies missed the measured ones by 13% in the median and were mostly too high, most of all in the magnets Fe and FeSn, at 1.7 and 2.6 times the measured."}, "notes": ["BoltzTraP2 interpolated the bands from 176 irreducible k-points. The sums over the Fermi surface are at 300 K, without spin–orbit coupling. The plasma frequency is Drude's, unscreened. All electrons are taken to have one mean free path λ, which isn't calculated. Correlations that make electrons heavier are left out."], "structure": {"cell": {"a": 4.714, "c": 17.925}, "sites": [["Ca", "2a", 0, 0, 0], ["Ca", "2b", 0, 0, 0.25], ["In", "4f", "1/3", "2/3", 0.1607], ["Sn", "4f", "1/3", "2/3", 0.6056]], "relaxed_in": "r²SCAN", "starting_structure": "a calculated one from the Alexandria database"}, "values": {"plasma_frequency_eV": 1.55, "rms_fermi_velocity_1e5_m_per_s": 4.84, "resistivity_times_mean_free_path_1e-16_ohm_m2": 105, "lowest_plasma_frequency_eV": 1.54, "highest_plasma_frequency_eV": 1.57, "resistivity_times_mean_free_path_along_best_axis_1e-16_ohm_m2": 104, "resistivity_times_mean_free_path_along_worst_axis_1e-16_ohm_m2": 105}, "ground_state": {"method": "r²SCAN", "program": "dft", "energy_above_hull_meV_per_atom": 16, "magnetic_order": "none"}, "notes_on_the_results": {"notes": ["The plasma frequency is 1.54 eV in the ab plane and 1.57 along c, with a root mean square of 1.55. On their own k-mesh, these sums have 0.11 states per eV and atom at the Fermi level.", "The resistivity times λ is 104 × 10⁻¹⁶ Ω m² in the ab plane and 105 along c, with a harmonic mean of 105."]}, "run_times": {"this_property": ["r²SCAN single point with band energies (12 atoms, 243 k-points, bands at 28 k-points): 30 s on 4 vCPUs (Intel Xeon).", "r²SCAN single point with band energies, 4 runs (12 atoms, 243 k-points): from 15 s to 24 s (both of those: bands at 320 k-points) on 16 vCPUs, summing to 80 s.", "BoltzTraP2, band interpolation and Boltzmann transport, 3 runs (12 atoms): from 4 s (6 bands, 28 irreducible k-points) to 4 s (7 bands, 176 irreducible k-points) on 4 vCPUs (AMD EPYC), summing to 12 s.", "Together these used 24 vCPU-minutes."]}}